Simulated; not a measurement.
{"formula": "CaB2TeO6", "space_group": "R-3", "property": "effective masses", "method": {"name": "r²SCAN without spin–orbit coupling or phonons, as the bare bands' conductivity masses, averaged over each edge's carriers at 300 K", "program": "The DFT code and BoltzTraP2 26.3.1", "known_error": "We have no test on bands as narrow as its holes', whose masses depend strongly on the functional, and whose real carriers often hop as small polarons, while in our tests the electrons' masses of 12 semiconductors were 8% off HSE06's."}, "notes": ["A carrier's mass is the harmonic mean over directions.", "The distance to the next band is the least at one k-point, among the states within 0.1 eV of the edge.", "Spin–orbit coupling on its heavy atoms can change the masses markedly.", "Coordinates of k are in the reciprocal axes of the conventional cell.", "The remaining notes are on the crystal's structure and ground state.", "The gap in r²SCAN is typically 20 to 30% too narrow, by our tests.", "With spin–orbit coupling a gap in r²SCAN is usually too narrow, so it needn't be nearer the real one than the gap without."], "values": {"electron_mass_mₑ": 1.1, "electron_masses_by_direction_mₑ": {"in the ab plane": 0.94, "along c": 1.9}, "electron_density_of_states_mass_mₑ": 2.5, "effective_density_of_conduction_states_at_300_K_per_cm3": 1e+20, "conduction_bottom_at": "zone-boundary point k = (0.5, 0, 0.5)", "distance_to_the_next_conduction_band_eV": 0.72, "hole_mass_mₑ": 3.9, "hole_masses_by_direction_mₑ": {"in the ab plane": 3.8, "along c": 4.1}, "hole_density_of_states_mass_mₑ": 13, "effective_density_of_valence_states_at_300_K_per_cm3": 1.2e+21, "valence_top_at": "near k = (0.4, −0.11, 0.44)", "distance_to_the_next_valence_band_eV": 1.55}, "structure": {"cell": {"a": 4.964, "c": 16.584}, "sites": [["Ca", "3a", 0, 0, 0], ["B", "6c", 0, 0, 0.2437], ["Te", "3b", 0, 0, 0.5], ["O", "18f", 0.0145, 0.2846, 0.2452]], "relaxed_in": "r²SCAN", "starting_structure": "a calculated one from the Open Quantum Materials Database"}, "ground_state": {"method": "r²SCAN", "program": "dft", "energy_above_hull_meV_per_atom": 116, "magnetic_order": "none"}, "run_times": {"this_property": ["r²SCAN single point with band energies, 2 runs (10 atoms, 81 k-points): 5 s (bands at 1 k-point) and 11 s (bands at 114 k-points) on 4 vCPUs (AMD EPYC).", "r²SCAN single point with band energies, 4 runs (10 atoms, 81 k-points): from 8 s (bands at 294 k-points) to 11 s (bands at 320 k-points) on 16 vCPUs (AMD EPYC), summing to 37 s.", "BoltzTraP2, band interpolation and Boltzmann transport (10 atoms, 2 bands, 644 irreducible k-points): 12 s on 4 vCPUs (AMD EPYC).", "Together these used 12 vCPU-minutes."]}}